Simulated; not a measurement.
{"formula": "SiP", "space_group": "C2/m", "property": "large polarons", "method": {"name": "r²SCAN+rVV10, by Fröhlich's model and Feynman's solution of it, from the band masses, the Born charges and the vibrations at Γ, with the response to a field in r²SCAN", "program": "dft", "known_error": "In our tests on six simple semiconductors and halides, the electrons' coupling lay within 20% of the value that follows from measurements in five (listed by Devreese, arXiv:cond-mat/0004497) and was half of it in CuCl (whose measured phonon we took from memory), and holes, edges of d or f bands and compounds of Pb, Bi or Po weren't tested."}, "notes": ["Masses are in electron masses, at the polar phonons' energy from each band edge, and α is the Fröhlich coupling. The model leaves out short-range forces, which can trap a carrier whatever its α.", "Here k is in the reciprocal vectors of the cell that is given.", "The remaining notes are on the crystal's structure and ground state.", "The gap in r²SCAN+rVV10 is typically 20 to 30% too narrow, by our tests."], "caution": "Some of these results are doubtful; see the notes after them.", "structure": {"cell": {"a": 15.849, "b": 3.522, "c": 9.349, "beta": 107.69}, "sites": [["Si", "4i", 0.0686, 0, 0.0941], ["Si", "4i", 0.2597, 0, 0.7058], ["Si", "4i", 0.3676, 0, 0.5818], ["P", "4i", 0.0426, 0, 0.3226], ["P", "4i", 0.3501, 0, 0.9457], ["P", "4i", 0.3342, 0, 0.329]], "relaxed_in": "r²SCAN+rVV10", "starting_structure": "a guess, made by putting other elements into a known structure and scaling its cell"}, "values": {"electron_frohlich_coupling": 0.113, "electron_polaron_binding_meV": 6.0, "electron_polaron_mass_m_e": 0.52, "hole_frohlich_coupling": 0.166, "hole_polaron_binding_meV": 8.7, "hole_polaron_mass_m_e": 0.79, "mean_longitudinal_polar_phonon_meV": 53}, "ground_state": {"method": "r²SCAN+rVV10", "program": "dft", "energy_above_hull_meV_per_atom": 0, "magnetic_order": "none"}, "notes_on_the_results": {"notes": ["ε∞ is 8.50 and ε₀ is 9.33, and 1/ε∞ − 1/ε₀, as a mean over directions, is 0.00998. The longitudinal polar modes that screen most lie between 30 and 62 meV.", "Electrons, at a point near k = (0.18, 0.36, 0.47): the conductivity mass is 0.50, and α uses ⟨√m⟩² = 0.54. Summed over the polar modes, α is 0.11, and with a mean phonon of 53 meV the length √(ħ/2mω) is 11.6 Å. The polaron is bound by 6.0 meV, and its mass is 0.52. With the band's anisotropy, the coupling adds to the polaron's mass, to first order, as α = 0.14 would in a round band. By direction and band, the masses run from about 0.26 to 2.0 or more, so one mass stands for them only roughly. Another valley at a point near k = (0.66, 0, 0.04), 0.10 eV further from the gap, is left out.", "Holes, at a point near k = (1, 0.07, 0): the conductivity mass is 0.76, and α uses ⟨√m⟩² = 0.96. Summed over the polar modes, α is 0.17, and with a mean phonon of 53 meV the length √(ħ/2mω) is 8.7 Å. The polaron is bound by 8.7 meV, and its mass is 0.79. With the band's anisotropy, the coupling adds to the polaron's mass, to first order, as α = 0.22 would in a round band. By direction and band, the masses run from about 0.38 to 16 or more, so one mass stands for them only roughly.", "Each band within 0.12 eV of an edge is calculated out to 0.4 Å⁻¹ from it, and interpolated smoothly between the calculated directions. The conductivity mass is from the carriers' mean squared speed in those bands, by Boltzmann's weights. Their kT is set to two fifths of the phonons' energy, so that a parabolic band's current would be carried at that energy.", "For the coupling and the range of masses, a band is taken as a parabola in each direction, which understates α and the polaron's mass where it flattens further out. Where it doesn't reach the phonons' energy, the parabola is fitted where it comes nearest to that, and is rough. In the coupling, a split-off band counts by its Boltzmann factor at 300 K, or is left out if it's over 0.04 eV away and flat in some direction. A polaron's mass is the conductivity mass times the factor that Feynman's whole solution gives for the ellipsoid that best fits its band.", "With so narrow a calculated gap, ε∞ and a light band's mass can be far off, and the polarons' values with them."]}, "run_times": {"this_property": ["r²SCAN+rVV10 finite-difference Γ-point phonons with their ground state (12 atoms, 108 k-points): 2.6 min on 16 vCPUs (Intel Xeon).", "r²SCAN DFPT permittivity and Born charges with their ground state (12 atoms, 108 k-points, further k-points of its own for the field's response): 34 s on 16 vCPUs (Intel Xeon).", "r²SCAN+rVV10 single point with band energies, 4 runs (12 atoms, 60 k-points): from 6 s (bands at 30 k-points) to 12 s (bands at 393 k-points) on 16 vCPUs (Intel Xeon), summing to 31 s.", "r²SCAN+rVV10 single point with band energies (12 atoms, 60 k-points, bands at 1 k-point): 7 s on 4 vCPUs (Intel Xeon).", "Together these used 59 vCPU-minutes."]}}